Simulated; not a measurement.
{"material": "amorphous La₉₅Hf₅ oxide", "family": "amorphous high-κ oxides", "design": {"base": "La", "second": "Hf", "second_percent": 5, "third": null, "third_percent": 0, "fourth": null, "fourth_percent": 0, "nitrogen": 0}, "nominal_atomic_percent": {"Hf": 1.98, "La": 37.62, "O": 60.4}, "method": "One cell of this glass, which learned potentials quenched from the melt and DFT then relaxed. One cell's values scatter about the glass's. Springs kept the hot anions from pairing. So fast a quench leaves more disorder than a real glass has, and the composition may really crystallise or unmix. VASP then calculated the cells in r²SCAN+rVV10 at one k-point, without spin. A cell counts as relaxed if no force is over 0.15 eV/Å. A learned potential proposes how the ions follow a strain or a field, and directions in which it slides are pinned. That can leave one cell's modulus a fifth too high. The moduli are Voigt's averages, an upper bound. Neighbours are counted within 1.32 times the cation's usual distance to its three nearest anions, and their means are over the cations. The mean bond length averages each kind of bond's median. The formation energy is from the elements' crystals and molecules, whose runs had their own cutoff and k-meshes, with no correction. The electrons' responses are plain r²SCAN's. The spectrum is of independent electrons on a finer mesh, with the empty bands raised by HSE06's shift. Tauc's line is fitted where α is 30,000 to 200,000 per cm, and no gap is given where it ends well below the cells' lowest transitions. The index is at 633 nm, from ε∞ in a finite field, with that spectrum's dispersion.", "check_against_measurements": {"summary": "Against measurements on dense films and bulk glasses of oxides and oxynitrides, this method's mean error, and its root-mean-square error in a change, were: density 1% low and 5% (45 cases); Young's modulus 18% low and 21% (29 cases); index 1% high and 3% (34 cases); dielectric constant κ 3% low and 37% (76 cases); Tauc gap 13% low and 23% (31 cases, and 1 with no value). Over amorphous materials of all sorts, they were 1% high and 2% for 50 bond lengths, and 1% high and 13% for 53 coordination numbers. No formation energy or thermal conductivity was compared.", "properties": {"density": {"bar": "met", "least_change_taken_as_resolved": "12%"}, "Young's modulus": {"bar": "missed, with an error in a change of 21% (23% among films), against a bar of 11% and 64% for predicting no change", "least_change_taken_as_resolved": "26%"}, "refractive index": {"bar": "missed, with an error in a change of 4.1% among films, against a bar of 3.5% and 19% for predicting no change", "least_change_taken_as_resolved": "7%"}, "dielectric constant κ": {"bar": "missed, with an error in a change of 37% (45% among films), against a bar of 15% and 90% for predicting no change", "least_change_taken_as_resolved": "57%"}, "Tauc gap": {"bar": "missed, with an error in a change of 23%, against a bar of 9% and 39% for predicting no change", "least_change_taken_as_resolved": "26%"}, "mean bond length": {"bar": "missed, with an error in a change of 2.7% among films, against a bar of 2% and 22% for predicting no change", "least_change_taken_as_resolved": "4%"}, "mean coordination number": {"bar": "missed, with an error in a change of 13% (15% among films), against a bar of 10% and 69% for predicting no change", "least_change_taken_as_resolved": "17%"}}}, "known_limit": "In the comparison with measurements, five of nine films with much La or Zr had a calculated κ of 1.6 to 1.8 times the measured one, though two of LaLuO₃ had a third too little. So a rise in κ that comes from adding either may not be real.", "atoms_in_the_cell": {"Hf": 2, "La": 38, "O": 61}, "density_g_per_cm3": 6.566, "youngs_modulus_gpa": 74.713, "mean_coordination": 6.425, "mean_bond_length_angstrom": 2.442, "formation_energy_ev_per_atom": -3.657, "static_dielectric_constant": 33.666, "refractive_index": 2.12, "tauc_gap_ev": 5.004, "bulk_modulus_gpa": 62.435, "shear_modulus_gpa": 28.723, "electronic_dielectric_constant": 4.347, "hse06_gap_between_levels_at_gamma_ev": 4.733, "failures": [], "structure_from_the_learned_potential": {"cubic_cell_side_angstrom": 11.868, "positions_angstrom": {"Hf": [[8.378, 10.194, 11.352], [2.921, 9.559, 1.644]], "La": [[11.424, 4.802, 9.949], [5.547, 7.584, 1.578], [0.435, 7.46, 2.747], [3.417, 0.191, 7.087], [1.969, 1.489, 10.806], [11.602, 1.601, 7.423], [11.578, 11.277, 1.264], [4.9, 8.887, 5.339], [8.947, 8.18, 2.121], [5.881, 3.639, 1.483], [7.404, 0.276, 7.543], [0.939, 10.815, 5.005], [8.351, 1.122, 1.563], [11.262, 7.996, 11.143], [3.309, 0.914, 2.756], [3.245, 6.675, 10.695], [9.695, 4.7, 2.015], [8.157, 3.877, 7.481], [1.779, 7.933, 7.221], [1.002, 2.983, 4.015], [5.389, 0.28, 11.676], [8.756, 7.78, 8.055], [8.996, 2.044, 10.31], [7.503, 6.432, 4.723], [6.253, 11.176, 3.396], [2.305, 10.053, 10.387], [2.299, 4.221, 0.938], [7.82, 6.034, 11.014], [3.261, 5.894, 4.127], [11.166, 5.607, 5.682], [5.484, 9.494, 9.188], [9.493, 10.078, 4.89], [5.242, 2.825, 5.245], [5.413, 6.229, 7.776], [11.05, 10.584, 8.7], [2.336, 4.025, 7.499], [9.445, 1.947, 4.505], [5.25, 3.067, 9.618]], "O": [[9.438, 0.122, 11.591], [10.207, 9.206, 6.908], [1.678, 2.153, 1.809], [5.374, 6.887, 3.779], [3.859, 4.975, 9.136], [3.236, 11.437, 0.598], [9.431, 4.118, 11.534], [10.222, 3.27, 8.615], [4.678, 5.651, 0.458], [1.142, 9.179, 0.599], [9.74, 6.518, 9.845], [7.563, 8.363, 0.156], [1.17, 6.151, 11.321], [10.604, 6.757, 1.158], [4.495, 2.362, 7.407], [1.064, 11.314, 7.443], [4.118, 3.597, 2.889], [4.009, 8.796, 11.796], [0.277, 3.423, 6.232], [9.557, 0.502, 8.408], [7.007, 11.031, 10.049], [6.902, 2.225, 11.614], [9.075, 5.89, 6.646], [1.813, 10.797, 2.816], [5.585, 10.559, 7.155], [10.643, 3.898, 4.028], [4.827, 0.548, 4.873], [0.994, 7.132, 5.019], [7.584, 5.998, 1.708], [4.004, 2.535, 11.593], [7.934, 3.15, 2.788], [10.732, 0.236, 5.551], [6.359, 4.799, 6.1], [8.351, 0.006, 3.806], [2.883, 9.805, 5.944], [10.051, 9.587, 0.647], [1.277, 5.089, 2.846], [11.051, 9.579, 3.363], [1.947, 0.978, 4.907], [0.485, 11.523, 10.777], [2.98, 3.946, 5.344], [5.614, 1.157, 2.033], [3.75, 6.983, 6.225], [6.852, 4.749, 9.215], [9.448, 9.319, 9.834], [2.77, 7.661, 2.406], [6.728, 7.771, 6.509], [0.691, 8.776, 9.302], [0.765, 5.823, 7.862], [1.759, 2.036, 8.528], [7.191, 2.032, 8.816], [3.908, 11.582, 9.557], [4.636, 9.637, 2.783], [7.615, 2.068, 6.039], [7.167, 10.959, 1.048], [7.518, 8.986, 3.911], [3.55, 8.19, 8.899], [0.818, 3.342, 11.188], [6.714, 7.521, 9.351], [9.792, 6.653, 3.845], [10.516, 1.226, 2.392]]}}, "structure_relaxed_by_dft": {"cubic_cell_side_angstrom": 11.869, "positions_angstrom": {"Hf": [[8.388, 10.127, 11.393], [2.89, 9.577, 1.516]], "La": [[11.34, 4.526, 10.033], [5.512, 7.645, 1.57], [0.422, 7.557, 2.758], [3.602, 0.046, 7.083], [1.642, 1.712, 11.331], [11.593, 1.592, 7.634], [11.494, 11.13, 1.284], [4.995, 8.91, 5.351], [8.892, 7.844, 1.995], [6.042, 3.748, 1.511], [7.343, 0.237, 7.191], [0.969, 10.856, 5.003], [8.377, 1.12, 1.554], [11.315, 7.861, 11.084], [3.38, 0.741, 2.835], [3.23, 6.798, 10.639], [10.343, 4.147, 1.671], [8.099, 3.818, 7.425], [1.807, 8.006, 7.21], [1.076, 2.985, 4.139], [5.333, 0.285, 11.684], [8.826, 7.67, 8.025], [8.698, 1.789, 10.167], [7.497, 6.318, 4.652], [6.394, 11.121, 3.339], [2.245, 10.317, 10.228], [2.412, 4.448, 1.075], [7.776, 5.896, 10.965], [3.286, 5.992, 4.174], [11.201, 5.683, 5.649], [5.572, 9.47, 9.382], [9.516, 9.687, 4.778], [5.11, 2.85, 5.239], [5.428, 6.246, 7.755], [10.986, 10.534, 8.663], [2.223, 4.112, 7.575], [9.617, 1.877, 4.497], [5.081, 3.041, 9.57]], "O": [[9.468, 0.034, 11.626], [10.33, 9.137, 6.899], [1.961, 2.273, 1.984], [5.372, 6.999, 3.81], [3.823, 5.08, 9.084], [3.088, 11.522, 0.538], [9.281, 3.924, 11.421], [10.027, 3.112, 8.653], [4.697, 5.717, 0.366], [1.089, 9.181, 0.547], [9.745, 6.384, 9.843], [7.451, 8.329, 0.061], [1.197, 6.082, 11.173], [10.665, 6.518, 1.209], [4.148, 2.409, 7.413], [1.282, 11.408, 7.754], [4.393, 3.913, 3.05], [4.042, 8.968, 11.698], [0.196, 3.325, 6.317], [9.421, 0.371, 8.266], [7.08, 11.078, 10.128], [6.753, 2.184, 11.543], [9.085, 5.769, 6.59], [1.801, 10.773, 2.784], [5.674, 10.384, 7.226], [10.651, 3.981, 4.035], [5.151, 0.456, 5.097], [1.052, 7.288, 4.959], [7.409, 5.999, 1.719], [3.815, 2.608, 11.513], [8.111, 3.142, 2.565], [10.982, 0.308, 5.612], [6.254, 4.762, 6.053], [8.534, 11.742, 3.837], [2.919, 9.846, 5.915], [10.024, 9.403, 0.673], [1.256, 5.112, 2.906], [11.209, 9.718, 3.329], [2.185, 0.961, 4.899], [0.422, 11.646, 10.799], [2.838, 4.038, 5.354], [5.635, 1.191, 2.099], [3.778, 7.046, 6.238], [6.788, 4.661, 9.201], [9.471, 9.252, 9.83], [2.809, 7.624, 2.217], [6.892, 7.708, 6.383], [0.699, 8.793, 9.333], [0.726, 5.934, 7.671], [1.108, 2.772, 9.223], [6.948, 1.9, 8.588], [4.085, 11.598, 9.529], [4.548, 9.812, 2.726], [7.683, 2.142, 5.849], [7.167, 10.951, 1.041], [7.465, 8.94, 3.696], [3.617, 8.266, 8.845], [0.318, 3.537, 0.126], [6.79, 7.456, 9.269], [9.853, 7.219, 4.128], [10.6, 1.42, 2.29]]}}, "run_times": ["melt and quench on the learned potential PET-MAD-S 1.6 (with VASP's single points, to correct its pressure), 6 runs (101 atoms): 9,635 to 20,998 s each on 4 vCPUs (AMD EPYC).", "r²SCAN+rVV10 relaxation in VASP, 6 runs (101 atoms): 928 to 5,171 s each on 16 vCPUs (AMD EPYC, Intel Xeon).", "r²SCAN response to a field in VASP, 4 runs (101 atoms): 2,495 to 6,378 s each on 16 vCPUs (AMD EPYC, Intel Xeon).", "r²SCAN+rVV10 force constants in VASP, 4 runs (101 atoms): 1,561 to 2,399 s each on 16 vCPUs (AMD EPYC, Intel Xeon).", "r²SCAN+rVV10 elastic constants in VASP, 6 runs (101 atoms): 4,560 to 8,221 s each on 16 vCPUs (AMD EPYC, Intel Xeon).", "HSE06 levels in VASP, 4 runs (101 atoms): 421 to 763 s each on 16 vCPUs (AMD EPYC, Intel Xeon).", "r²SCAN optical spectrum in VASP, 4 runs (101 atoms): 1,400 to 2,163 s each on 16 vCPUs (AMD EPYC, Intel Xeon).", "r²SCAN response to a field in VASP (again, by damped steps, as the Born charges had missed their sum rule) (101 atoms): 6,079 s on 16 vCPUs (AMD EPYC)."]}